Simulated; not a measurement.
{"formula": "MgV2O6", "space_group": "C2/m", "property": "Seebeck coefficient against doping and temperature", "of": {"carriers": "electrons"}, "method": {"name": "Boltzmann equation at a constant relaxation time, on HSE06's bands with spin–orbit coupling, as our own script fitted them to its levels and r²SCAN's", "program": "The DFT code and BoltzTraP2 26.3.1", "known_error": "In our only tests with gaps over 1 eV in r²SCAN, on three oxides and TiCoSb, whose gaps reach 2.2 eV, it fell short of all 14 measured coefficients, typically by a third."}, "notes": ["BoltzTraP2 interpolated the bands from 417 k-points that symmetry leaves distinct, and misses further points near the edges by about 1 meV.", "Each mass is that of one parabolic band with as many electrons and the same conductivity or Seebeck coefficient.", "The values without an axis are for grains of all orientations side by side. In so low a symmetry the axes are the conductivity's principal ones, which are found anew at each doping and temperature.", "While one sign of carrier conducts, the coefficient depends on how the relaxation time changes with energy, and not on its length. The second set of values has scattering in proportion to the density of states, which in doped crystals missed measurements by more, nearly always falling short, and sometimes had the wrong sign.", "Doping only moves the Fermi level in the static crystal's bands, which is crude at 10²¹ per cm³. Phonon drag and polarons are left out, and whether the crystal can be so doped or so heated isn't calculated.", "The remaining notes are on the crystal's structure and ground state.", "A real form can lie above another if it is made at high pressure or temperature. DFT can also misrank two forms, as r²SCAN puts rutile above anatase, and hcp Co above bcc.", "In our tests on thirteen oxides of pentavalent V, the gap in r²SCAN was from 13% narrower than the measured one to 30% wider, and more often wider."], "caution": "Some of these results are doubtful; see the notes after them.", "values": {"net_doping_per_cm3": [1e+18, 1e+19, 1e+20, 1e+21], "seebeck_coefficient_microvolt_per_K": {"300 K": [-757, -559, -361, -172], "600 K": [-838, -640, -442, -247], "900 K": [-877, -679, -480, -283]}, "seebeck_coefficient_with_scattering_by_density_of_states_microvolt_per_K": {"300 K": [-708, -510, -314, -140], "600 K": [-813, -614, -417, -227], "900 K": [-860, -662, -464, -269]}, "seebeck_coefficient_by_axis_microvolt_per_K": {"best conducting": {"300 K": [-765, -567, -370, -182], "600 K": [-851, -653, -455, -260], "900 K": [-887, -689, -491, -293]}, "second": {"300 K": [-736, -538, -340, -144], "600 K": [-793, -595, -396, -198], "900 K": [-829, -631, -432, -235]}, "third": {"300 K": [-753, -554, -357, -165], "600 K": [-828, -629, -431, -236], "900 K": [-867, -668, -470, -272]}}, "conductivity_over_relaxation_time_1e18_per_ohm_m_s": {"300 K": [0.0097, 0.097, 0.96, 8.6], "600 K": [0.0075, 0.075, 0.75, 7.2], "900 K": [0.0067, 0.067, 0.66, 6.5]}, "conductivity_over_relaxation_time_by_axis_1e18_per_ohm_m_s": {"best conducting": {"300 K": [0.02, 0.2, 2.0, 18], "600 K": [0.017, 0.17, 1.7, 16], "900 K": [0.016, 0.16, 1.6, 16]}, "second": {"300 K": [0.0074, 0.074, 0.72, 6.1], "600 K": [0.0044, 0.044, 0.43, 3.9], "900 K": [0.0031, 0.031, 0.31, 2.9]}, "third": {"300 K": [0.0019, 0.019, 0.19, 1.7], "600 K": [0.0014, 0.014, 0.14, 1.3], "900 K": [0.0012, 0.012, 0.12, 1.1]}}, "fermi_level_above_the_conduction_band_bottom_eV": {"300 K": [-0.17, -0.11, -0.05, 0.02], "600 K": [-0.39, -0.27, -0.15, -0.03], "900 K": [-0.63, -0.46, -0.28, -0.09]}, "conductivity_mass_in_electron_masses": {"300 K": [2.9, 2.9, 2.9, 3.3], "600 K": [3.8, 3.8, 3.8, 3.9], "900 K": [4.2, 4.2, 4.2, 4.3]}, "seebeck_mass_in_electron_masses": {"300 K": [7.7, 7.7, 7.7, 7.5], "600 K": [7.2, 7.2, 7.2, 7.2], "900 K": [6.5, 6.5, 6.5, 6.4]}, "highest_power_factor_over_relaxation_time_1e10_W_per_m_K2_s": {"300 K": 25, "600 K": 44, "900 K": 52}, "doping_at_that_power_factor_per_cm3": {"300 K": 1e+21, "600 K": 1e+21, "900 K": 1e+21}, "seebeck_coefficient_at_that_power_factor_microvolt_per_K": {"300 K": -174, "600 K": -247, "900 K": -283}, "gap_of_these_bands_eV": 4.15}, "structure": {"cell": {"a": 9.327, "b": 3.439, "c": 6.785, "beta": 111.56}, "sites": [["Mg", "2a", 0, 0, 0], ["V", "4i", 0.1953, 0, 0.6597], ["O", "4i", 0.0418, 0, 0.7268], ["O", "4i", 0.3084, 0, 0.4363], ["O", "4i", 0.3489, 0, 0.8853]], "relaxed_in": "r²SCAN", "starting_structure": "a calculated one from the Open Quantum Materials Database"}, "ground_state": {"method": "r²SCAN", "program": "dft", "energy_above_hull_meV_per_atom": 13, "magnetic_order": "none"}, "notes_on_the_results": {"notes": ["The bands are r²SCAN's, corrected by a fit to HSE06's own levels at 59 k-points. Near the edges the fit misses a point that is left out of it by about 3 meV, on average.", "The bands have a gap of 4.15 eV, against a gap of 3.00 eV in r²SCAN with spin–orbit coupling.", "Within 0.3 eV of their bottom, the conduction bands have minima at a point near k = (0.63, 0.39, −0.62) (4 valleys), at a point near k = (0.64, 0.46, 0.1) (4 valleys, 0.10 eV higher) and at the zone-boundary point k = (0, 0, 0.5) (one valley, 0.16 eV higher). Here k is in the reciprocal axes of the conventional cell. Valleys with a barrier of under 15 meV between them count as one.", "The highest power factor is sought among the dopings of 10¹⁷ to 10²¹ per cm³ that give the coefficient the carriers' own sign, and leave the Fermi level within 0.5 eV of the gap. At 600 and 900 K it is still rising at one of those limits.", "The remaining notes are on the crystal's structure and ground state.", "The crystal's relaxation began in space group P-1 with 9 atoms in the primitive cell, and ended within 0.03 Å of the higher symmetry of space group C2/m.", "The crystal lies 13 meV per atom above another structure of this formula, one built by analogy with a form of NiV₂O₆, in space group C2/c."]}, "run_times": {"this_property": ["r²SCAN+SOC single point with band energies, 6 runs (9 atoms, 108 k-points): from 7 s (bands at 8 k-points) to 26 s (bands at 149 k-points) on 16 vCPUs (Intel Xeon), summing to 86 s.", "Gaussian-process model of a hybrid's correction to the bands, 3 runs: 3 s each on 4 vCPUs (AMD EPYC), summing to 9 s.", "HSE06+SOC single point with band energies, 2 runs (9 atoms, 60 k-points, light settings): 29 s (bands at 22 k-points) and 77 s (bands at 17 k-points) on 16 vCPUs.", "BoltzTraP2, band interpolation and Boltzmann transport (9 atoms, 11 bands, 417 irreducible k-points): 15 s on 4 vCPUs (AMD EPYC).", "BoltzTraP2, band interpolation and search for valleys (9 atoms, 11 bands, 417 irreducible k-points): 9 s on 4 vCPUs (AMD EPYC).", "Together these used 53 vCPU-minutes."]}}